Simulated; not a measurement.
{"formula": "Zr2SnC", "space_group": "P6_3/mmc", "property": "relaxed structure and ground state", "method": {"name": "revPBE+D3", "program": "dft", "in_general": "The crystal is relaxed with density functional theory in a plane-wave PAW code, using revPBE+D3, with spin. That is revPBE, a GGA functional, with the D3(BJ) correction for dispersion forces. DFT starts from a learned potential's guess (PET-MAD or PET-OMat) where that lies near the starting structure, and from the starting structure too where the guess goes far. A few collinear magnetic orders are tried wherever a moment survives, and the relaxation keeps the starting symmetry unless such an order lowers it. All this is at 0 K, for perfectly ordered crystals, without zero-point energy, spin–orbit coupling or a Hubbard U."}, "values": {"volume_Å3_per_atom": 17.37, "density_g_per_cm3": 7.49, "formation_energy_eV_per_atom": -0.892, "band_gap_eV": 0.0, "magnetic_order": "none"}, "structure": {"cell": {"a": 3.318, "c": 14.574}, "sites": [["Zr", "4f", "1/3", "2/3", 0.586], ["Sn", "2c", "1/3", "2/3", 0.25], ["C", "2a", 0, 0, 0]], "relaxed_in": "revPBE+D3", "starting_structure": "a calculated one from the Materials Project", "before_relaxation": {"space_group": "P6_3/mmc", "cell": {"a": 3.377, "c": 14.655}, "sites": [["Zr", "4f", "1/3", "2/3", 0.5849], ["Sn", "2c", "1/3", "2/3", 0.25], ["C", "2a", 0, 0, 0]]}}, "notes_on_the_results": {"notes": ["Relaxed Zr₂SnC: space group P6_3/mmc, 8 atoms in the primitive cell, 17.37 Å³ per atom, 7.49 g/cm³", "Neighbours: Zr has 3 C at 2.29 Å, 3 Sn at 3.06 Å and 9 Zr (3 at 3.16 and 6 at 3.32 Å). Sn has 6 Zr at 3.06 Å and 6 Sn at 3.32 Å [anticuboctahedron]. C has 6 Zr at 2.29 Å [CZr₆ octahedron].", "Formation energy: −0.892 eV per atom, from hcp Zr (space group P6_3/mmc), white Sn (space group I4_1/amd; revPBE+D3 puts this form 96 meV per atom lower than grey Sn) and graphite (space group P6_3/mmc).", "Magnetism: no moments. No lower state came from starting with parallel spins.", "Band gap (revPBE+D3): none, so it is a metal. The density of states at the Fermi level, averaged over about 0.1 eV, is 0.42 per eV per atom."]}, "run_times": {"this_calculation": ["revPBE+D3 single point, 5 runs (8 atoms): from 7 s (363 k-points, light settings) to 16 s (900 k-points) on 4 vCPUs (Intel Xeon), summing to 52 s.", "revPBE+D3 relaxation, 2 runs (8 atoms): 15 s (363 k-points, 6 steps) and 28 s (900 k-points, 4 steps) on 4 vCPUs (Intel Xeon).", "revPBE+D3 single point with band energies (8 atoms, 432 k-points, bands at 150 k-points): 21 s on 4 vCPUs (Intel Xeon).", "s-dftd3, D3 dispersion energies at several volumes (8 atoms): 1 s on 4 vCPUs (AMD EPYC).", "Together these used 7.8 vCPU-minutes."]}}